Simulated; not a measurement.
{"formula": "CaY2F8", "space_group": "Fmm2", "property": "Seebeck coefficient against doping and temperature", "of": {"carriers": "holes"}, "method": {"name": "Boltzmann equation at a constant relaxation time, on r²SCAN's bands with spin–orbit coupling", "program": "The DFT code and BoltzTraP2 26.3.1", "known_error": "In our only tests with gaps over 1 eV in r²SCAN, on three oxides and TiCoSb, whose gaps reach 2.2 eV, it fell short of all 14 measured coefficients, typically by a third."}, "notes": ["BoltzTraP2 interpolated the bands from 98 k-points that symmetry leaves distinct, and misses further points near the edges by about 1 meV.", "Each mass is that of one parabolic band with as many holes and the same conductivity or Seebeck coefficient.", "The values without an axis are for grains of all orientations side by side.", "While one sign of carrier conducts, the coefficient depends on how the relaxation time changes with energy, and not on its length. The second set of values has scattering in proportion to the density of states, which in doped crystals missed measurements by more, nearly always falling short, and sometimes had the wrong sign.", "Doping only moves the Fermi level in the static crystal's bands, which is crude at 10²¹ per cm³. Phonon drag and polarons are left out, and whether the crystal can be so doped or so heated isn't calculated.", "The remaining notes are on the crystal's structure and ground state.", "The gap of a halide in r²SCAN is typically 25 to 35% too narrow, by our tests."], "caution": "Some of these results are doubtful; see the notes after them.", "values": {"net_doping_per_cm3": [1e+18, 1e+19, 1e+20, 1e+21], "seebeck_coefficient_microvolt_per_K": {"300 K": [807, 608, 410, 210], "600 K": [856, 658, 459, 261], "900 K": [912, 714, 516, 319]}, "seebeck_coefficient_with_scattering_by_density_of_states_microvolt_per_K": {"300 K": [785, 587, 390, 198], "600 K": [863, 665, 467, 270], "900 K": [921, 723, 525, 329]}, "seebeck_coefficient_by_axis_microvolt_per_K": {"a": {"300 K": [844, 646, 449, 257], "600 K": [938, 740, 542, 345], "900 K": [986, 788, 589, 392]}, "b": {"300 K": [818, 620, 421, 220], "600 K": [862, 664, 465, 266], "900 K": [913, 715, 517, 320]}, "c": {"300 K": [787, 589, 390, 189], "600 K": [829, 631, 433, 232], "900 K": [885, 687, 489, 293]}}, "conductivity_over_relaxation_time_1e18_per_ohm_m_s": {"300 K": [0.0012, 0.012, 0.12, 1.1], "600 K": [0.0007, 0.007, 0.069, 0.66], "900 K": [0.00055, 0.0055, 0.054, 0.53]}, "conductivity_over_relaxation_time_by_axis_1e18_per_ohm_m_s": {"a": {"300 K": [0.00014, 0.0014, 0.014, 0.13], "600 K": [0.00014, 0.0014, 0.014, 0.14], "900 K": [0.00016, 0.0016, 0.016, 0.16]}, "b": {"300 K": [0.002, 0.02, 0.2, 1.9], "600 K": [0.0012, 0.012, 0.12, 1.2], "900 K": [0.00099, 0.0099, 0.098, 0.96]}, "c": {"300 K": [0.0015, 0.015, 0.14, 1.3], "600 K": [0.00072, 0.0072, 0.071, 0.66], "900 K": [0.00049, 0.0049, 0.049, 0.47]}}, "fermi_level_below_the_valence_band_top_eV": {"300 K": [-0.2, -0.14, -0.08, -0.02], "600 K": [-0.44, -0.32, -0.2, -0.08], "900 K": [-0.7, -0.52, -0.34, -0.16]}, "conductivity_mass_in_electron_masses": {"300 K": [24, 24, 24, 26], "600 K": [40, 40, 41, 43], "900 K": [52, 52, 52, 53]}, "seebeck_mass_in_electron_masses": {"300 K": [11, 11, 11, 10], "600 K": [8.3, 8.3, 8.3, 8.0], "900 K": [8.5, 8.5, 8.5, 8.5]}, "highest_power_factor_over_relaxation_time_1e10_W_per_m_K2_s": {"300 K": 4.8, "600 K": 4.5, "900 K": 5.4}, "doping_at_that_power_factor_per_cm3": {"300 K": 1e+21, "600 K": 1e+21, "900 K": 1e+21}, "seebeck_coefficient_at_that_power_factor_microvolt_per_K": {"300 K": 210, "600 K": 261, "900 K": 319}, "gap_of_these_bands_eV": 8.11}, "structure": {"cell": {"a": 7.135, "b": 10.721, "c": 8.369}, "sites": [["Ca", "4a", 0, 0, 0], ["Y", "8c", 0, 0.1791, 0.4068], ["F", "4a", 0, 0, 0.2593], ["F", "4a", 0, 0, 0.5527], ["F", "8c", 0, 0.2281, 0.1462], ["F", "16e", 0.1922, 0.1404, 0.8957]], "relaxed_in": "r²SCAN", "starting_structure": "a calculated one from the Alexandria database"}, "ground_state": {"method": "r²SCAN", "program": "dft", "energy_above_hull_meV_per_atom": 52, "magnetic_order": "none"}, "notes_on_the_results": {"notes": ["The holes are so heavy that they may hop rather than move in bands, which the calculation assumes.", "The bands have a gap of 8.11 eV, against a gap of 8.11 eV without spin–orbit coupling.", "Within 0.3 eV of their top, the valence bands have maxima at the zone-boundary point k = (1, 0, 0) (one valley), at the zone-boundary point k = (0, 1, 0) (one valley, 0.13 eV lower), at the zone-boundary point k = (0, 1, 0) (one valley, 0.22 eV lower) and at the zone-boundary point k = (0, 0, 1) (one valley, 0.22 eV lower). Here k is in the reciprocal axes of the conventional cell. Valleys with a barrier of under 15 meV between them count as one.", "The highest power factor is sought among the dopings of 10¹⁷ to 10²¹ per cm³ that give the coefficient the carriers' own sign, and leave the Fermi level within 0.5 eV of the gap. At 300, 600 and 900 K it is still rising at one of those limits."]}, "run_times": {"this_property": ["r²SCAN+SOC single point with band energies, 3 runs (11 atoms, 75 k-points): from 8 s (bands at 21 k-points) to 24 s (bands at 48 k-points) on 16 vCPUs, summing to 50 s.", "BoltzTraP2, band interpolation and Boltzmann transport (11 atoms, 30 bands, 98 irreducible k-points): 9 s on 4 vCPUs (AMD EPYC).", "BoltzTraP2, band interpolation and search for valleys (11 atoms, 30 bands, 98 irreducible k-points): 2 s on 4 vCPUs (AMD EPYC).", "Together these used 14 vCPU-minutes."]}}